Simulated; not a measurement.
{"formula": "Pb2VO2(SeO3)2Cl", "space_group": "P2_1", "property": "the band gap in LAK, TASK, mTASK or HLE17, semilocal stand-ins for a hybrid", "method": {"name": "a meta-GGA made for gaps, starting from the crystal as relaxed in r²SCAN", "program": "VASP 6.6.1", "settings": {"functional": "HLE17"}, "run_in": "HLE17", "in_general": "Each meta-GGA is self-consistent on the ground state's structure and magnetic order, without spin–orbit coupling. Against measured gaps, our mean signed errors for s–p semiconductors and for insulators over 4.5 eV were: TASK +0.1 and −0.5 eV, mTASK +0.4 and +0.5, LAK −0.2 and −2.4, HLE17 −0.3 and −1.7, and r²SCAN −0.6 and −2.5. All were low for oxides with empty d shells, and TASK averaged −0.7 in oxides and fluorides. VASP gives the levels, and our own scripts find the band edges. Any check in GPAW calls Libxc through a wrapper of our own for LAK and HLE17, and makes some of its PAW files afresh.", "caveats": ["HLE17's authors scaled its exchange and correlation empirically, partly to match semiconductors' measured band gaps, and this crystal may have been among those used."]}, "values": {"band_gap_in_HLE17_in_eV": 1.36, "excess_of_the_least_direct_gap_over_the_band_gap_in_HLE17_in_eV": 0.07}, "structure": {"cell": {"a": 8.404, "b": 5.297, "c": 10.774, "beta": 112.11}, "sites": [["Pb", "2a", 0.1771, 0, 0.1862], ["Pb", "2a", 0.2982, 0.4585, 0.5028], ["V", "2a", 0.3517, 0.4724, 0.94], ["Se", "2a", 0.1265, 0.963, 0.8052], ["Se", "2a", 0.4897, 0.4534, 0.2737], ["Cl", "2a", 0.1212, 0.9408, 0.4424], ["O", "2a", 0.0864, 0.4136, 0.2555], ["O", "2a", 0.1352, 0.2333, 0.8939], ["O", "2a", 0.1843, 0.7366, 0.934], ["O", "2a", 0.3268, 0.3848, 0.127], ["O", "2a", 0.3341, 0.5108, 0.7862], ["O", "2a", 0.4188, 0.709, 0.334], ["O", "2a", 0.4409, 0.2278, 0.3698], ["O", "2a", 0.4734, 0.1547, 0.969]], "relaxed_in": "r²SCAN", "starting_structure": "a measured one from the Crystallography Open Database"}, "notes_on_the_results": {"notes": ["Band gap in HLE17, by VASP, on the structure that r²SCAN gave: 1.36 eV, indirect, from a point near k = (0.07, 0.42, −0.35) to Γ. The least direct gap is 1.43 eV, at the zone-boundary point k = (0, 0, 0.5). Here k is in the reciprocal axes of the conventional cell.", "Band gap in r²SCAN itself, by our DFT code in the ground state: 1.60 eV, indirect, from a point near k = (0, 0.36, 0.5) to Γ."]}, "run_times": {"this_calculation": ["VASP, HLE17 ground state and band-edge search (28 atoms, 24 k-points): 17 min on 16 vCPUs (AMD EPYC)."]}}